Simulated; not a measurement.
{"formula": "La3GeP", "space_group": "Pmmn", "property": "orbital make-up of the electronic states", "method": {"name": "r²SCAN+rVV10, with Löwdin's projections of the states", "program": "our DFT code", "known_error": "In our tests on 61 crystals, our DFT code and VASP agreed within 0.05 eV on a centre and 1 point on a share nine times in ten, but another choice of orbitals often changes a share by 10 to 60% of itself, and typically moves a centre by 0.1 eV, or by 0.3 for an early metal's d and 0.7 for a metal's p."}, "notes": ["Our DFT code projects the states on free atoms' orbitals, made orthogonal by Löwdin's method, and our own script averages over energy, so counts and shares are approximate.", "A shell's centre is the mean energy of the middle 80% of its filled states, over all its element's atoms, and its marks are the means around their 10% and 90% points. Its count includes its share of the bonds, so a formally empty shell has one too.", "Energies are from the Fermi level, and states are counted down to −12 eV, or −17 for La 5d, Ge 4s, Ge 4p and P 3p. A shell may have gaps between its marks, so its centre is a mean and needn't be a level. Weight in a distant band can pull a mark far out, and the centre too.", "Densities of states are of both spins, and are converged to about 5%, except beside narrow peaks and in dips. Those at the Fermi level are averaged over about 0.1 eV, so beside a steep edge they take in its tail.", "The rest of the states lies in shells that aren't named, such as most elements' outer s, or in no orbital, as between the atoms. Most metals' empty p shells aren't projected on, so their neighbours' counts and shares take in part of that weight.", "The d shell of La is wide enough to take in part of the neighbours' states, so its weight in the filled states and at the Fermi level can be too high.", "The f shell of La is empty in the free atom, so its count is mixed in from other states, and its weight in the filled states and at the Fermi level depends much on the projection.", "The remaining notes are on the crystal's structure and ground state.", "r²SCAN+rVV10 can give a metal moments that are too large, or that the real one lacks, and can choose the wrong order."], "caution": "The crystal's structure or ground state is in some doubt; see the notes after the results.", "structure": {"origin_choice": 2, "cell": {"a": 4.379, "b": 6.982, "c": 9.628}, "sites": [["La", "2a", 0.25, 0.25, 0.0688], ["La", "4e", 0.25, 0.0229, 0.6639], ["Ge", "2b", 0.25, 0.75, 0.1491], ["P", "2a", 0.25, 0.25, 0.3923]], "relaxed_in": "r²SCAN+rVV10", "starting_structure": "a calculated one from the Alexandria database"}, "values": {"filled_shells": {"La 5d": {"electrons_per_atom": 2.1, "centre_eV": -1.98, "lower_mark_eV": null, "upper_mark_eV": -0.3}, "La 4f": {"electrons_per_atom": 0.1, "centre_eV": -1.66, "lower_mark_eV": -4.6, "upper_mark_eV": -0.3}, "Ge 4s": {"electrons_per_atom": 1.4, "centre_eV": -7.73, "lower_mark_eV": -7.8, "upper_mark_eV": -7.3}, "Ge 4p": {"electrons_per_atom": 3.0, "centre_eV": -1.49, "lower_mark_eV": -2.5, "upper_mark_eV": -0.9}, "P 3p": {"electrons_per_atom": 3.7, "centre_eV": -2.92, "lower_mark_eV": -3.5, "upper_mark_eV": -1.9}}, "states_at_the_fermi_level_per_eV_per_atom": 0.6, "mean_states_per_eV_per_atom_in_ranges_from_the_fermi_level": {"−1.5 to 0 eV": 0.72, "−0.3 to 0 eV": 0.54, "0 to 0.3 eV": 0.65, "0 to 1.5 eV": 0.98}, "shares_at_the_fermi_level_percent": {"La 5d": 77, "La 4f": 7, "Ge 4p": 6, "P 3p": 3, "the rest": 7}, "states_at_the_fermi_level_per_eV_per_atom_of_its_element": {"La 5d": 0.77, "La 4f": 0.071, "Ge 4s": 0.01, "Ge 4p": 0.17, "P 3p": 0.098}}, "ground_state": {"method": "r²SCAN+rVV10", "program": "our DFT code", "energy_above_hull_meV_per_atom": 65, "magnetic_order": "ferromagnetic", "kind_of_order_is_decided_in_this_method": false}, "notes_on_the_results": {"notes": ["Part of La 5d lies far down, among the s bands, which pull its lower mark down to −6.5 eV, so that isn't given as a value.", "Within 1.5 eV of the Fermi level the density of states, per eV and atom and averaged over about 0.1 eV, is highest (1.83) at the upper end of that range. Within 1.5 eV of the Fermi level it is lowest (0.21) at −0.90 eV.", "The remaining notes are on the crystal's structure and ground state.", "The magnetic order is undecided, since a rougher run with opposed spins, which are slight within the atomic spheres, ended near or below parallel spins and wasn't followed up."]}, "run_times": {"this_property": ["Our DFT code, r²SCAN+rVV10 single point with density of states (10 atoms, 160 k-points, 1,050-point k-mesh for the density of states, spin-polarised): 90 s on 16 vCPUs (Intel Xeon)."]}}